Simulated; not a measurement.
{"material": "amorphous SiO₂/largely crystalline HfO₂ with an oxide layer of 50% Ga and 50% Ti", "family": "dipole layers between amorphous silica and largely crystalline hafnia", "design": {"dopant": "Ga", "codopant": "Ti", "share": 50}, "added_cations_1e14_per_cm2": {"Ga": 3.63, "Ti": 3.63}, "method": "Learned potentials made this structure. NEP89 quenched the two films, and PET-MAD relaxed them, and then, with every mass set to 25 u, melted the middle of the stack at 5000 K, held it at 3200 K for 4.5 ps, cooled it to 1400 K in 9 ps and then to 100 K, and relaxed it. r²SCAN at 500 eV (PAW, Γ point, dipole correction) then relaxed it for up to 12 steps, towards 0.12 eV/Å. Atoms tagged 0 stayed where the potentials put them, and those tagged 2 moved as one body. The undoped stacks' and crystalline oxides' values were calculated beforehand in the DFT code, with the same PAW files. A threshold shift is the vacuum step of a blank, which is the same stack with a layer of HfO₂, less this stack's.", "check_against_measurements": "This method missed its check: for six elements, differences between mean shifts were 0.32 V off, where 0.25 was allowed and predicting no change gives 0.44. That supports a large change's direction, and not its size. The other quantities are unchecked. No measured shift was compared for Ga. Measured with Ti alone, in other stacks: about +0.25 V for 1 nm of its oxide (Maeng et al., Applied Physics Letters 96, 082905, 2010).", "limits": "There is no silicon channel, gate metal or fixed charge, and the layer was put at the interface by hand. The potentials have no explicit long-range electrostatics. PET-MAD's energies favour large dipoles more than r²SCAN's do, so it probably exaggerates differences between layers. The slab's free faces can set its gap. The melt's height is fixed by an assumed volume for each oxide, which the added thickness mostly repeats.", "note": "This is one small glass. Its step scatters from glass to glass by 0.6 to 1.2 V, depending on the layer, so only the mean of many is a prediction. A state's shares are as the DFT code divides it among the atoms, and another division would give other shares.", "zero_of_the_shifts": "The blank only adds HfO₂ to HfO₂, which should shift nothing, yet its vacuum step lies 0.26 ± 0.05 V from that of the stack with no layer, for an unknown cause. So the zero of these shifts is unsure by about that much, and those from the blank were mostly more negative than the measured ones.", "threshold_shift_of_all_cells_V": {"mean": 0.102, "standard_error": 0.063, "cells": 127, "mean_from_the_stack_with_no_layer": 0.364}, "r2SCAN": {"vacuum_step_hafnia_less_silica_eV": -1.935, "slab_gap_eV": 3.08, "highest_filled_state_shares": {"O": 0.95, "Si": 0.0, "Hf": 0.04, "Ga": 0.0, "Ti": 0.01}, "lowest_empty_state_shares": {"O": 0.2, "Si": 0.0, "Hf": 0.04, "Ga": 0.02, "Ti": 0.75}, "threshold_shift_V": 0.908, "largest_force_left_eV_per_angstrom": 0.116, "dopants": {"Ga": {"effective_coordination_number": 4.19, "oxygen_bond_angstrom": 1.882, "share_of_its_oxygens_on_Si": 0.24, "share_of_its_oxygens_on_Hf": 0.59}, "Ti": {"effective_coordination_number": 5.06, "oxygen_bond_angstrom": 1.919, "share_of_its_oxygens_on_Si": 0.21, "share_of_its_oxygens_on_Hf": 0.63}}, "Si_O_Si_bridges": 44, "oxygens_on_one_Si": 8, "O_O_bonds": 0}, "structure_from_the_learned_potentials": {"cell_angstrom": [10.5, 10.5, 29.0], "elements": "O Si O Si O O O O O O Si O Si O O O O Si O Si O O O Si O O Si O O O O Si Si Si O O Si O Si O O O O O O O Si Si Si O Si O Si Si O Si O O O O Si O Si Si O O O O O O Si O O Hf O O O O O O O Hf O O Hf O O Hf Hf Hf Hf O O O O O Hf O O O O O Hf O Hf Hf Hf O Hf O Hf Hf O O O Hf O Hf Hf O O O O Hf O O O O O O Hf O O Hf O O Hf O O Hf Hf O O O O O Ga O Ga O O O Ti O O Ga O O Ti O O O Ti Ti Ga O", "tags": "1000110001011011010110111001100111110001110011100010011110000100000001001121121222111222111222112121122121211221121121122122122221122211211222111111111111111111111111", "positions_angstrom": [[1.468, 3.674, 9.911], [8.499, 0.38, 6.636], [6.005, 5.307, 8.229], [9.253, 5.872, 7.171], [7.891, 2.396, 11.891], [6.791, 4.045, 10.336], [2.183, 1.842, 8.417], [8.112, 10.235, 8.08], [0.698, 2.908, 6.497], [6.303, 9.058, 9.676], [9.8, 2.844, 7.344], [10.102, 6.111, 10.87], [1.03, 2.172, 9.474], [5.594, 0.103, 7.61], [3.758, 10.48, 14.535], [0.014, 10.256, 12.494], [1.512, 9.627, 8.086], [6.306, 7.905, 10.812], [10.091, 1.973, 8.68], [9.148, 7.134, 10.05], [4.243, 3.934, 9.773], [7.318, 10.379, 5.624], [6.607, 1.102, 9.876], [2.867, 4.231, 10.552], [8.036, 10.366, 11.604], [7.854, 5.862, 6.339], [1.434, 7.113, 6.322], [2.599, 10.1, 12.251], [2.806, 8.334, 10.042], [1.994, 0.681, 6.057], [9.397, 4.352, 7.71], [9.315, 9.446, 11.824], [1.353, 0.604, 12.175], [1.766, 3.415, 13.118], [8.882, 8.446, 13.051], [5.003, 6.981, 10.612], [5.011, 2.874, 6.422], [5.503, 6.865, 6.121], [4.252, 7.87, 6.129], [7.628, 7.004, 10.61], [8.676, 8.698, 15.449], [1.099, 1.166, 10.694], [9.069, 6.907, 8.435], [4.816, 9.271, 5.413], [9.666, 8.636, 10.464], [2.646, 5.818, 10.609], [7.33, 3.916, 11.877], [2.5, 8.381, 8.478], [2.096, 2.129, 6.813], [8.59, 2.023, 6.614], [3.434, 7.157, 10.977], [5.71, 4.23, 5.84], [5.738, 3.947, 9.105], [10.029, 5.465, 12.382], [8.486, 4.918, 12.428], [7.014, 1.101, 11.459], [0.466, 4.156, 12.519], [1.685, 7.072, 7.942], [0.053, 6.23, 6.204], [9.991, 10.393, 6.33], [1.025, 9.971, 6.556], [2.987, 3.612, 12.052], [6.66, 10.376, 8.792], [6.28, 5.552, 6.628], [3.852, 8.416, 7.596], [5.303, 1.534, 5.54], [3.381, 3.003, 6.387], [5.571, 2.79, 7.966], [1.128, 8.597, 5.727], [1.469, 1.822, 13.23], [5.718, 0.02, 5.987], [2.946, 6.941, 5.636], [2.17, 3.993, 14.563], [0.296, 8.976, 17.896], [6.289, 9.056, 21.767], [0.068, 7.59, 16.417], [1.199, 7.755, 19.289], [6.286, 3.81, 21.768], [3.828, 3.569, 17.261], [8.039, 3.484, 23.579], [8.039, 8.735, 23.58], [4.537, 4.924, 22.062], [4.048, 8.188, 15.352], [0.837, 10.486, 19.7], [8.153, 3.972, 17.664], [9.787, 9.058, 21.764], [1.045, 1.041, 23.527], [8.037, 10.173, 22.054], [2.819, 4.368, 18.974], [2.877, 0.826, 18.942], [6.665, 4.82, 14.858], [9.791, 1.083, 21.572], [4.539, 1.041, 23.526], [2.785, 3.811, 21.769], [9.636, 5.348, 17.823], [3.277, 7.47, 12.541], [4.539, 10.172, 22.054], [3.997, 9.813, 19.914], [1.036, 3.482, 23.587], [9.089, 7.816, 18.515], [6.634, 0.993, 17.656], [6.288, 6.334, 21.577], [2.787, 7.588, 23.158], [4.724, 1.837, 19.17], [2.787, 2.335, 23.154], [6.72, 1.676, 19.581], [9.788, 2.337, 23.155], [1.722, 10.285, 17.217], [8.482, 6.919, 16.67], [1.033, 8.735, 23.581], [1.038, 4.922, 22.061], [10.057, 6.313, 19.496], [8.003, 0.107, 19.989], [2.79, 1.088, 21.566], [9.367, 10.41, 17.652], [3.306, 7.923, 19.575], [4.534, 3.482, 23.582], [6.217, 5.623, 19.495], [4.806, 7.106, 16.886], [9.791, 3.807, 21.768], [8.031, 1.045, 23.524], [1.124, 5.065, 19.903], [1.044, 6.294, 23.53], [1.036, 10.174, 22.053], [8.166, 5.259, 19.953], [2.792, 6.338, 21.574], [2.786, 9.062, 21.772], [9.787, 6.333, 21.577], [8.04, 6.293, 23.532], [2.008, 2.549, 18.949], [7.571, 9.982, 16.725], [6.286, 1.084, 21.568], [4.539, 8.731, 23.58], [6.289, 7.585, 23.159], [5.182, 7.283, 19.186], [4.819, 2.413, 15.161], [9.788, 7.59, 23.156], [4.476, 4.751, 20.022], [6.648, 8.318, 17.082], [6.286, 2.336, 23.152], [8.04, 4.923, 22.059], [4.538, 6.291, 23.536], [6.822, 3.253, 16.253], [6.447, 3.572, 18.747], [8.751, 2.419, 18.896], [3.546, 8.587, 17.69], [9.664, 0.866, 19.461], [1.495, 8.906, 14.52], [10.399, 7.973, 14.547], [10.439, 6.438, 13.585], [4.048, 0.728, 17.092], [5.716, 1.004, 12.398], [7.215, 8.517, 13.957], [3.281, 6.093, 17.97], [6.662, 10.234, 14.839], [3.697, 3.94, 15.427], [6.844, 5.82, 17.564], [4.836, 5.411, 15.534], [5.228, 2.332, 17.158], [6.951, 6.911, 14.79], [8.482, 5.056, 15.716], [6.234, 4.137, 13.056], [3.018, 8.923, 13.603], [3.24, 9.813, 16.262], [5.278, 0.926, 14.13], [6.268, 8.407, 12.39]]}, "structure_after_r2SCAN": {"cell_angstrom": [10.5, 10.5, 29.0], "elements": "O Si O Si O O O O O O Si O Si O O O O Si O Si O O O Si O O Si O O O O Si Si Si O O Si O Si O O O O O O O Si Si Si O Si O Si Si O Si O O O O Si O Si Si O O O O O O Si O O Hf O O O O O O O Hf O O Hf O O Hf Hf Hf Hf O O O O O Hf O O O O O Hf O Hf Hf Hf O Hf O Hf Hf O O O Hf O Hf Hf O O O O Hf O O O O O O Hf O O Hf O O Hf O O Hf Hf O O O O O Ga O Ga O O O Ti O O Ga O O Ti O O O Ti Ti Ga O", "tags": "1000110001011011010110111001100111110001110011100010011110000100000001001121121222111222111222112121122121211221121121122122122221122211211222111111111111111111111111", "positions_angstrom": [[1.461, 3.603, 9.951], [8.499, 0.38, 6.636], [6.005, 5.307, 8.229], [9.253, 5.872, 7.171], [7.847, 2.292, 11.908], [6.835, 3.982, 10.287], [2.183, 1.842, 8.417], [8.112, 10.235, 8.08], [0.698, 2.908, 6.497], [6.296, 9.025, 9.63], [9.8, 2.844, 7.344], [10.026, 5.977, 10.837], [1.024, 2.12, 9.475], [5.594, 0.103, 7.61], [3.632, 10.26, 14.462], [-0.076, 10.226, 12.504], [1.512, 9.627, 8.086], [6.275, 7.849, 10.731], [10.091, 1.973, 8.68], [9.13, 7.068, 10.048], [4.265, 3.9, 9.824], [7.318, 10.379, 5.624], [6.579, 1.074, 9.887], [2.86, 4.189, 10.556], [7.978, 10.256, 11.573], [7.854, 5.862, 6.339], [1.434, 7.113, 6.322], [2.486, 9.929, 12.196], [2.807, 8.311, 10.038], [1.994, 0.681, 6.057], [9.397, 4.352, 7.71], [9.266, 9.362, 11.833], [1.293, 0.497, 12.132], [1.664, 3.33, 13.077], [8.833, 8.347, 13.049], [4.986, 6.913, 10.504], [5.011, 2.874, 6.422], [5.503, 6.865, 6.121], [4.252, 7.87, 6.129], [7.603, 6.957, 10.578], [8.491, 8.436, 15.423], [1.076, 1.056, 10.647], [9.069, 6.907, 8.435], [4.816, 9.271, 5.413], [9.681, 8.546, 10.499], [2.61, 5.773, 10.511], [7.272, 3.804, 11.842], [2.5, 8.381, 8.478], [2.096, 2.129, 6.813], [8.59, 2.023, 6.614], [3.428, 7.084, 10.9], [5.71, 4.23, 5.84], [5.738, 3.947, 9.105], [9.935, 5.324, 12.339], [8.38, 4.827, 12.428], [6.97, 1.003, 11.465], [0.328, 3.984, 12.46], [1.685, 7.072, 7.942], [0.053, 6.23, 6.204], [9.991, 10.393, 6.33], [1.025, 9.971, 6.556], [2.928, 3.636, 12.087], [6.66, 10.376, 8.792], [6.28, 5.552, 6.628], [3.852, 8.416, 7.596], [5.303, 1.534, 5.54], [3.381, 3.003, 6.387], [5.571, 2.79, 7.966], [1.128, 8.597, 5.727], [1.483, 1.719, 13.168], [5.718, 0.02, 5.987], [2.946, 6.941, 5.636], [1.969, 3.886, 14.555], [0.095, 8.668, 17.814], [6.004, 8.608, 21.606], [-0.086, 7.304, 16.308], [0.929, 7.389, 19.198], [6.002, 3.361, 21.607], [3.612, 3.269, 17.177], [7.755, 3.035, 23.418], [7.754, 8.286, 23.419], [4.252, 4.475, 21.901], [3.896, 7.98, 15.239], [0.564, 10.088, 19.608], [7.952, 3.648, 17.555], [9.503, 8.609, 21.602], [0.761, 0.592, 23.366], [7.753, 9.724, 21.892], [2.538, 4.016, 18.841], [2.638, 0.477, 18.86], [6.496, 4.575, 14.773], [9.506, 0.634, 21.411], [4.255, 0.592, 23.365], [2.501, 3.362, 21.608], [9.45, 5.025, 17.686], [3.294, 7.318, 12.482], [4.255, 9.722, 21.893], [3.747, 9.396, 19.774], [0.752, 3.032, 23.426], [8.86, 7.492, 18.368], [6.365, 0.676, 17.532], [6.004, 5.885, 21.416], [2.503, 7.138, 22.997], [4.477, 1.487, 19.105], [2.503, 1.886, 22.993], [6.455, 1.321, 19.466], [9.504, 1.888, 22.994], [1.481, 10.024, 17.156], [8.329, 6.581, 16.53], [0.749, 8.286, 23.42], [0.753, 4.473, 21.9], [9.809, 5.972, 19.363], [7.712, -0.298, 19.822], [2.506, 0.639, 21.405], [9.165, 10.101, 17.567], [3.022, 7.507, 19.421], [4.249, 3.033, 23.421], [5.948, 5.242, 19.315], [4.567, 6.857, 16.768], [9.507, 3.358, 21.606], [7.746, 0.596, 23.363], [0.824, 4.671, 19.774], [0.76, 5.845, 23.369], [0.752, 9.725, 21.892], [7.899, 4.849, 19.77], [2.508, 5.888, 21.413], [2.502, 8.613, 21.611], [9.503, 5.884, 21.416], [7.755, 5.844, 23.371], [1.75, 2.185, 18.793], [7.348, 9.647, 16.701], [6.002, 0.635, 21.407], [4.255, 8.282, 23.419], [6.004, 7.136, 22.998], [4.932, 6.913, 18.997], [4.612, 2.181, 15.084], [9.504, 7.141, 22.995], [4.207, 4.373, 19.868], [6.373, 7.996, 16.951], [6.002, 1.887, 22.991], [7.755, 4.474, 21.898], [4.254, 5.842, 23.375], [6.64, 2.954, 16.138], [6.169, 3.208, 18.562], [8.472, 2.073, 18.823], [3.196, 8.236, 17.545], [9.389, 0.501, 19.34], [1.39, 8.753, 14.51], [10.285, 7.815, 14.49], [10.373, 6.289, 13.531], [3.804, 0.431, 17.009], [5.664, 0.871, 12.382], [7.1, 8.304, 13.904], [2.976, 5.767, 17.897], [6.51, 9.98, 14.796], [3.509, 3.714, 15.371], [6.686, 5.486, 17.428], [4.666, 5.164, 15.481], [5.033, 2.058, 17.058], [6.842, 6.648, 14.649], [8.32, 4.732, 15.593], [6.099, 3.972, 12.948], [2.902, 8.739, 13.528], [2.983, 9.552, 16.156], [5.153, 0.697, 14.082], [6.21, 8.321, 12.316]]}, "run_times": ["melt and quench of 2 cells with the learned potential PET-MAD, 64 runs (166 atoms): 3,446 to 5,649 s each on 4 vCPUs (AMD EPYC).", "r²SCAN relaxation, 128 runs (166 atoms): 92 to 744 s each on 16 vCPUs (AMD EPYC, Intel Xeon).", "HSE06 single point, 4 runs (166 atoms): 446 to 1,304 s each on 16 vCPUs (AMD EPYC, Intel Xeon)."]}